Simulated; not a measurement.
{"formula": "MgCO3", "space_group": "R-3c", "property": "point defect", "of": {"defect": "S on O's site"}, "method": {"name": "r²SCAN supercell at one k-point, searched from several starting structures in PBEsol, relaxed in VASP, given its energies by single points in our DFT code, corrected for its size, and set against HSE06's band edges", "program": "VASP 6.6.1 for the supercells' structures, with our DFT code for their energies, our DFT code for the band edges and the permittivity, and pydefect 0.10.1 for the correction", "known_error": "This sort of defect wasn't checked systematically, but donors' levels deeper than 0.1 eV were 0.4 eV from measured ones on average, and anion vacancies' 0.6 eV; formation energies were 0.5 eV off for Schottky and Frenkel pairs, nearly all in halides, and a like calculation of neutral oxygen vacancies was 0.8 eV off. All those tests but the oxygen vacancies' had VASP's energies for the supercells, and not our DFT code's. The cells weren't relaxed again in our DFT code, which would usually change the energies only slightly. A capture's relaxation and emission peak are more sensitive to that."}, "notes": ["Charges from +2 to −2 were calculated, in a supercell of 110 atoms whose images lie 10.3 Å apart. There, at one mean-value k-point, away from Γ, VASP relaxed 16 defect structures with PBEsol, and then, with r²SCAN, the best at each charge that the defect held. A relaxation stops, often at its first step in the second functional, once it is predicted to gain under 4 meV more in the first or 8 meV in the second, and that gain is counted. One that runs out of steps may have up to 50 meV left. The size correction (after Kumagai and Oba) uses a static permittivity of 5.5 to 7.1 by axis.", "The remaining notes are on the crystal's structure and ground state.", "The gap in r²SCAN is typically 20 to 30% too narrow, by our tests."], "caution": "Some of these results are doubtful; see the notes after them.", "structure": {"cell": {"a": 4.636, "c": 14.949}, "sites": [["Mg", "6b", 0, 0, 0], ["C", "6a", 0, 0, 0.25], ["O", "18e", 0.277, 0, 0.25]], "relaxed_in": "r²SCAN", "starting_structure": "a measured one from the Crystallography Open Database"}, "values": {"host_band_gap_eV": 7.16, "stable_charges": [2, 1, 0], "further_charges_may_be_stable": true, "transition_levels": [{"charges": "+2/+1", "above_valence_band_eV": 1.03, "below_conduction_band_eV": 6.14}, {"charges": "+1/0", "above_valence_band_eV": 1.76, "below_conduction_band_eV": 5.4}], "formation_energy_with_fermi_level_at_valence_band_top_eV": {"+2": null, "+1": 0.48, "0": 2.24}, "formation_energy_with_fermi_level_in_mid_gap_eV": 2.24, "growth_for_these_energies": {"favours_the_defect": "most", "chemical_potentials_from_elements_at_0_K_eV": {"S": 0.0, "O": -2.55}, "in_equilibrium_with": ["elemental C", "elemental S", "solid MgO from the Materials Project"]}, "unpaired_electrons": {"+2": null, "+1": 1, "0": 0}, "capture_of_a_carrier": {"charge_before": 1, "captures": "electron", "zero_phonon_line_eV": 5.4, "relaxation_energy_eV": 1.08, "mean_phonon_energy_meV": 101, "huang_rhys_factor": null, "classical_barrier_to_nonradiative_capture_eV": null, "emission_peak_if_radiative_eV": 4.32, "emission_width_at_300_K_eV": 0.79}}, "ground_state": {"method": "r²SCAN", "program": "our DFT code", "energy_above_hull_meV_per_atom": 0, "magnetic_order": "none"}, "notes_on_the_results": {"notes": ["Aligned by the mean electrostatic potential, HSE06's valence-band top lies 0.94 eV below r²SCAN's, and its conduction-band bottom 0.44 eV above r²SCAN's, whose gap is 5.78 eV with the supercell's settings. Unless it is said below, a deep level stays put while those edges move, so its depth changes by that edge's shift.", "The formation energies and levels are from single points in our DFT code with r²SCAN, at the same k-point, on the structures that VASP relaxed: the perfect cell's and the defect's at charges of +2, +1, 0, −1 and −2. The elements' energies are our DFT code's too, as the chemical potentials are. The structures, the spins, the orbitals that decide which states count and the relaxation that follows a capture are VASP's. So are r²SCAN's own gap and band edges above, and the energy by which the perfect crystal traps a carrier, which therefore compares only roughly with the energies here.", "At a charge of 0, it has 1 C at 1.67 Å and 2 Mg at 2.32 Å, where O had 1 C at 1.28 Å and 2 Mg at 2.10 Å. At a charge of −1, with one unpaired electron and 62% of the atoms' spin on one C, it has 1 C at 1.71 Å and 2 Mg at 2.29 Å, where O had 1 C at 1.28 Å and 2 Mg at 2.10 Å. At a charge of +1, with one unpaired electron and 64% of the atoms' spin on one S, it has 1 C at 1.72 Å and 2 Mg at 2.40 Å, where O had 1 C at 1.28 Å and 2 Mg at 2.10 Å. At a charge of +2, it has 1 O at 1.71 Å and 1 C at 1.77 Å, where O had 1 C at 1.28 Å, and lies 0.3 Å off the site, and one O atom has moved 0.9 Å towards the defect's site.", "At a charge of +1 the defect can capture an electron from the conduction-band bottom, which frees 5.40 eV. The atoms then move, by 1.6 amu^½ Å in mass-weighted distance, and give 1.08 eV to phonons, so the emission peaks at 4.32 eV. Of that relaxation, 0.44 eV is the correction for the cell's size, mostly for the ions' polarisation beyond it. The motion and its forces are only those within the cell. By the forces that set off that motion, the phonons' mean energy is 101 meV. That makes the band 0.78 eV wide at half its height in the cold, and 0.79 eV at 300 K. The classical barrier to capture and the Huang–Rhys factor are too sensitive to the small forces that were left on the initial structure to be given. Any error in HSE06's gap passes into these energies. Stiff modes rule the phonons' mean energy, so a Huang–Rhys factor made from it would be a lower bound. The electron is taken from its band's edge, though by this method it first traps itself in this crystal, by 1.32 eV, which would lower the zero-phonon line by as much. In our tests in GaN, this method's emission peaks were 0.15 to 0.9 eV too low.", "At a charge of −1, but for the move of the conduction-band bottom to HSE06's, electrons are bound hardly more deeply than in the perfect crystal, if at all, and may lie on the host. So that charge isn't counted. Whether a charge more negative than 0 is stable isn't known, since that turns on an energy that this method can't give.", "These numbers aren't settled, and are only for information. With the Fermi level at the valence-band top, the formation energy came out at 8.65 eV at a charge of −1 and 17.33 eV at −2. Counted from the valence-band top, the runs put the level (0/−1) at 6.41 eV.", "O₂ is taken as no richer than at 1000 K and 1 bar, and all else is at 0 K. With the Fermi level near enough to the valence-band top its energy is below zero, so it would form until it had pushed the Fermi level back. The supercell's shape and volume were held, and the strain around this S reaches its images, so the formation energies may be too high or too low.", "By this method, the last hole at a charge of +2 is bound hardly more deeply, if at all, than one that traps itself in the perfect crystal, which gains 0.87 eV with its self-interaction avoided. So it may belong or pass to the host, and that charge may not be stable. An electron that might trap itself beside it wasn't sought. Only the nearest neighbours are listed, so longer bonds may be left out. HSE06 often makes so wide a gap too narrow, by a few tenths of an eV or, in the widest, by over 2 eV, so levels may lie further from one edge or both than is given, and one just inside the true gap may be missed. The edges' error also passes into the formation energies of charged states, and of those with a shallow or localised carrier.", "With two or more holes, this defect may have a lower structure than the search found, since the atoms around it can then bond or move in more ways than were tried. So the values that this is likeliest to change aren't given, and the others are for the structures that were found.", "The remaining notes are on the crystal's structure and ground state.", "Learned potentials relaxed some other structures of this formula and put them higher, and DFT didn't calculate them, so one may still be lower."]}, "run_times": {"this_property": ["Our DFT code, r²SCAN single point, 7 runs: from 6 s (10 atoms, 100 k-points) to 94 s (110 atoms, 1 k-point) on 4 vCPUs, summing to 8.4 min.", "Our DFT code, HSE06 single point with band energies (10 atoms, 4×4×4 k-mesh, bands at 4 k-points): 15 s on 16 vCPUs (AMD EPYC).", "Our DFT code, r²SCAN single point with band energies (10 atoms, 200 k-points, bands at 4 k-points): 4 s on 4 vCPUs (AMD EPYC).", "Our DFT code, r²SCAN DFPT Γ-point phonons, permittivity and Born charges with their ground state (10 atoms, 100 k-points, further k-points of its own for the field's response): 9 s on 16 vCPUs (AMD EPYC).", "pydefect, finite-size charge corrections, 17 runs: 2 to 4 s each on 4 vCPUs (AMD EPYC), summing to 50 s.", "Its runs, timed or not, include those on the perfect crystal, and any on an element, but not those behind its hull of competing phases."]}}